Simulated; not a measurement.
{"formula": "SrAgAsO4", "space_group": "Cmcm", "property": "surface energy and band edges", "of": {"face": "(0 1 0)", "termination": "half a plane of O, with Ag at 0.61 Å beneath it as cut"}, "method": {"name": "r²SCAN on a slab, with HSE06 for the band edges that are marked so", "program": "dft", "known_error": "In our tests on ten faces, ionisation energies were on average 0.4 eV off in HSE06 and 0.8 in r²SCAN, and up to 1.1 and 1.7 too low (MgO), and seven faces' affinities 0.3 and 0.4 eV off on average, and up to 0.9 and 1.2; the surface energy is untested."}, "notes": ["The band edges are the crystal's own, and leave out the face's states in the gap.", "The cut leaves half of one plane on each side, and a face that ends in a whole plane can have very different values.", "The cut breaks 9.1 Sr–O (2.48 Å) bonds per nm², for the two new faces together.", "The slab is bare and stoichiometric. A learned potential (PET-OMat) chose its cut and starting positions, from which r²SCAN relaxed it, with its middle held. A reconstruction may have been missed.", "The remaining notes are on the crystal's structure and ground state.", "r²SCAN puts Cu's and Ag's filled d levels too high, so such a compound's gap is typically 0.8 to 1.5 eV too narrow, and can close."], "values": {"surface_energy_J_per_m2": 0.64, "ionisation_energy_eV": 6.69, "electron_affinity_eV": 4.76, "ionisation_energy_hse06_eV": 7.55, "electron_affinity_hse06_eV": 4.43, "gap_at_face_eV": 1.67, "filled_surface_states_above_valence_top_eV": 0.26, "tensile_surface_stress_averaged_over_directions_N_per_m": 0.9, "outer_atoms_move_out_from_slab_middle_A": {"O": -0.18}}, "structure": {"cell": {"a": 6.1, "b": 9.677, "c": 7.206}, "sites": [["Ag", "4c", 0, 0.3146, 0.25], ["Sr", "4a", 0, 0, 0], ["As", "4c", 0, 0.647, 0.25], ["O", "8f", 0, 0.2521, 0.5593], ["O", "8g", 0.2231, 0.541, 0.25]], "relaxed_in": "r²SCAN", "starting_structure": "a calculated one, made by putting other elements into a structure from the Materials Project or the Crystallography Open Database and relaxing it with the learned potential PET-OMat", "slab": {"atoms": 70, "thickness_A": 24.2, "surface_cell": {"a": 6.1, "b": 7.21, "gamma": 90.0}}}, "ground_state": {"method": "r²SCAN", "program": "dft", "energy_above_hull_meV_per_atom": 37, "magnetic_order": "none"}, "run_times": {"this_property": ["The learned potential PET-OMat, first guess at the structure, which DFT may not use (14 atoms): 11 s on 4 vCPUs (AMD EPYC).", "The learned potential PET-OMat, screening and relaxations of candidate slabs, 4 runs (at most 128 atoms): from 1.7 min (1 face) to 17 min (13 faces) on 16 vCPUs (AMD EPYC), summing to 23 min.", "r²SCAN relaxation in a fixed cell, 4 runs (cell with vacuum): from 26 s (70 atoms, 9 k-points, 4 steps) to 89 s (84 atoms, 6 k-points, 7 steps) on 16 vCPUs (Intel Xeon), summing to 3.3 min.", "r²SCAN relaxation in a fixed cell (42 atoms, 9 k-points, cell with vacuum, 6 steps): 41 s on 4 vCPUs (AMD EPYC 9R45).", "r²SCAN single point, 6 runs: from 9 s (14 atoms, 60 k-points) to 85 s (56 atoms, 8 k-points, cell with vacuum) on 4 vCPUs (Intel Xeon), summing to 3.0 min.", "r²SCAN single point, 4 runs (cell with vacuum): from 25 s (70 atoms, 12 k-points) to 53 s (84 atoms, 8 k-points) on 16 vCPUs (Intel Xeon), summing to 2.4 min.", "r²SCAN single point with band energies, 2 runs (cell with vacuum): 76 s (70 atoms, 12 k-points, bands at 16 k-points) and 2.4 min (84 atoms, 8 k-points, bands at 22 k-points) on 16 vCPUs (Intel Xeon).", "r²SCAN single point with band energies, 2 runs (14 atoms, bands at 1 k-point): 8 s (48 k-points) and 8 s (45 k-points) on 4 vCPUs (Intel Xeon).", "HSE06 single point with band energies (14 atoms, 48 k-points, bands at 3 k-points): 27 s on 16 vCPUs (AMD EPYC).", "HSE06 single point, 2 runs (cell with vacuum): 55 s (42 atoms, 4 k-points) and 90 s (56 atoms, 3 k-points) on 16 vCPUs (Intel Xeon).", "Together these used 9.6 vCPU-hours.", "These runs were for 3 cuts of its faces together."]}}